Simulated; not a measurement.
{"formula": "Na2MgSi5O12", "space_group": "P2/c", "property": "point defect", "of": {"defect": "N on O's site", "site": ["O", "4g", 0.3168, 0.0151, 0.6243]}, "method": {"name": "r²SCAN supercell at one k-point, searched from several starting structures in PBEsol, corrected for its size, and set against HSE06's band edges", "program": "VASP 6.6.1, with our DFT code for the band edges and the permittivity, and pydefect 0.10.1 for the correction", "known_error": "Twenty-four acceptors' levels were 0.26 eV from measured ones on average, and mostly too deep; formation energies were 0.5 eV off for Schottky and Frenkel pairs, nearly all in halides, and a like calculation of neutral oxygen vacancies was 0.8 eV off."}, "notes": ["Each charge's spin was chosen at a k-point that splits degenerate levels, and in PBEsol unless another came close there, so a higher one may be the true one. Only the nearest neighbours are listed, so longer bonds may be left out.", "The remaining notes are on the crystal's structure and ground state.", "The gap in r²SCAN is typically 20 to 30% too narrow, by our tests."], "caution": "Some of these results are doubtful; see the notes after them.", "values": {"stable_charges": null, "transition_levels": null, "formation_energy_with_fermi_level_at_valence_band_top_eV": null, "formation_energy_with_fermi_level_in_mid_gap_eV": null}, "structure": {"cell": {"a": 5.272, "b": 8.629, "c": 9.236, "beta": 104.62}, "sites": [["Na", "2e", 0, 0.052, 0.25], ["Na", "2f", 0.5, 0.4571, 0.25], ["Mg", "2e", 0, 0.6553, 0.25], ["Si", "2f", 0.5, 0.8469, 0.25], ["Si", "4g", 0.1989, 0.3351, 0.4628], ["Si", "4g", 0.3182, 0.1515, 0.0448], ["O", "4g", 0.0854, 0.2472, 0.0924], ["O", "4g", 0.1929, 0.4942, 0.9018], ["O", "4g", 0.2606, 0.1558, 0.8621], ["O", "4g", 0.3004, 0.307, 0.6439], ["O", "4g", 0.3168, 0.0151, 0.6243], ["O", "4g", 0.3994, 0.2336, 0.3872]], "relaxed_in": "r²SCAN", "starting_structure": "a measured one from the Crystallography Open Database"}, "ground_state": {"method": "r²SCAN", "program": "our DFT code", "energy_above_hull_meV_per_atom": 13, "magnetic_order": "none"}, "notes_on_the_results": {"notes": ["Charges from +3 to −1 were calculated, in a supercell of 120 atoms whose images lie 10.1 Å apart. There, at one mean-value k-point, away from Γ, VASP relaxed 19 defect structures with PBEsol, and then, with r²SCAN, the best at each charge that the defect held. A relaxation stops, often at its first step in the second functional, once it is predicted to gain under 4 meV more in the first or 8 meV in the second, and that gain is counted. One that runs out of steps may have up to 50 meV left. The size correction (after Kumagai and Oba) uses a static permittivity of 6.5 to 7.7 by axis. Of three sites it is on the one that is lowest at a charge of −1, by 0.05 and 0.58 eV in PBEsol. Its other charges were started only there, and on another site its levels may differ. Of the six sites that O has, only three were calculated.", "The band edges are HSE06's, by our DFT code, 7.0 eV apart. Aligned by the mean electrostatic potential, HSE06's valence-band top lies 0.86 eV below r²SCAN's, and its conduction-band bottom 0.22 eV above r²SCAN's, whose gap is 5.92 eV with the supercell's settings. Unless it is said below, a deep level stays put while those edges move, so its depth changes by that edge's shift.", "The defect's levels aren't settled, since at a charge of +3 a run didn't finish or didn't settle.", "The study goes on without counting those runs of the defect, so none of the numbers below is settled. As the Fermi level rises through the gap, the defect's charge goes from +2 to +1, then 0, then −1. (+2/+1) lies 0.42 eV above the valence-band top and 6.58 eV below the conduction-band bottom. (+1/0) lies 1.35 eV above the valence-band top and 5.65 eV below the conduction-band bottom. (0/−1) lies 2.92 eV above the valence-band top and 4.09 eV below the conduction-band bottom. A missing state could only deepen the acceptor level.", "At a charge of −1, it has 2 Si at 1.62 to 1.72 Å and 1 Na at 2.35 Å, where O had 2 Si at 1.61 to 1.77 Å and 1 Na at 2.33 Å. At a charge of 0, with one unpaired electron and 77% of the atoms' spin on one N, it has 2 Si at 1.69 to 1.81 Å and 1 Na at 2.38 Å, where O had 2 Si at 1.61 to 1.77 Å and 1 Na at 2.33 Å. At a charge of +1, with two unpaired electrons and 73% of the atoms' spin on one N, it has 2 Si at 1.79 to 1.87 Å and 1 Na at 2.50 Å, where O had 2 Si at 1.61 to 1.77 Å and 1 Na at 2.33 Å. At a charge of +2, with one unpaired electron and 68% of the atoms' spin on one N, it has 1 O at 1.42 Å and 1 Si at 1.86 Å, where O had 2 Si at 1.61 to 1.77 Å and 1 Na at 2.33 Å (of which 1 Na is now 3.02 Å away and 1 Si is now 1.88 Å away), and lies 0.7 Å off the site.", "Formation energy, not settled: 1.94 eV with the Fermi level in mid-gap (0.75 eV at the valence-band top and −1.56 eV at the conduction-band bottom), under the conditions of growth that favour the defect most, with chemical potentials, counted from the elements at 0 K, of −1.03 eV for N and −3.68 eV for O, in equilibrium with N₂ gas at 1000 K and 1 bar, solid SiO₂ from the Materials Project and solid Si₂ON₂ from the Materials Project. Where the energy is below zero, the defect would form until it had moved the Fermi level. These energies put the crystal 13 meV per atom above its competing phases of other formulas, which is within the functional's error, so it is taken as level with them, which narrows the chemical potentials' range or fixes them.", "At a charge of 0 the defect can capture an electron from the conduction-band bottom, which frees 4.09 eV. Its luminescence isn't settled, since its levels aren't, so these numbers are only for information. The atoms then move, by 1.5 amu^½ Å in mass-weighted distance, and give 1.29 eV to phonons, so the emission peaks at 2.80 eV. Of that relaxation, 0.42 eV is the correction for the cell's size, mostly for the ions' polarisation beyond it. The motion and its forces are only those within the cell. By the forces that set off that motion, the phonons' mean energy is 94 meV, and so the Huang–Rhys factor is 14. That makes the band 0.82 eV wide at half its height in the cold, and 0.84 eV at 300 K. The two states' parabolas cross 1.5 eV up, which is the classical barrier to capture without light. Any error in HSE06's gap passes into these energies.", "At a charge of +3 at least one starting structure didn't settle, or rearranged the whole cell, and is left out."]}, "run_times": {"this_property": ["Our DFT code, r²SCAN single point (40 atoms, 24 k-points): 16 s on 4 vCPUs (AMD EPYC).", "Our DFT code, HSE06 single point with band energies (40 atoms, 16 k-points, bands at 1 k-point): 2.4 min on 16 vCPUs (Intel Xeon).", "Our DFT code, r²SCAN single point with band energies (40 atoms, 54 k-points, bands at 4 k-points): 10 s on 16 vCPUs (Intel Xeon).", "Our DFT code, r²SCAN DFPT Γ-point phonons, permittivity and Born charges with their ground state (40 atoms, 24 k-points, further k-points of its own for the field's response): 1.7 min on 16 vCPUs (AMD EPYC).", "pydefect, finite-size charge corrections, 22 runs: 2 to 4 s each on 4 vCPUs (AMD EPYC), summing to 75 s.", "Its runs, timed or not, include those on the perfect crystal, and any on an element, but not those behind its hull of competing phases."]}}